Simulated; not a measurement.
{"formula": "TiCr2", "space_group": "P6_3/mmc", "property": "the elastic constants, and the bulk, shear and Young's moduli", "method": {"name": "small strains, starting from the crystal as relaxed in r²SCAN+D4", "program": "our DFT code", "run_in": "r²SCAN+D4", "as_run": ["Our DFT code strained the relaxed crystal, in r²SCAN+D4."], "in_general": "The cell is strained slightly along each independent direction, its atoms are relaxed, and the elastic constants are read from the stresses, in the ground state's own method and magnetic order. The moduli are Hill's means for a dense polycrystal at 0 K. They say how a perfect crystal gives at first, and nothing of when it yields or breaks. Our DFT code, VASP or ABINIT gives the forces and stresses, and our own scripts fit the constants to them. Outside our DFT code they also relax the atoms, and they correct VASP's stress for its cutoff."}, "notes": ["Our DFT code strained the relaxed crystal, in r²SCAN+D4."], "values": {"bulk_modulus_in_GPa": 214, "shear_modulus_in_GPa": 75, "Young's_modulus_in_GPa": 201}, "structure": {"cell": {"a": 4.847, "c": 7.768}, "sites": [["Ti", "4f", "1/3", "2/3", 0.0604], ["Cr", "2a", 0, 0, 0], ["Cr", "6h", 0.8301, 0.6602, 0.25]], "relaxed_in": "r²SCAN+D4", "starting_structure": "a measured one from the Crystallography Open Database"}, "notes_on_the_results": {"notes": ["Elastic constants in GPa (atoms relaxed under strains of about 2%, x along a and y in the plane of a and b): C₁₁ = 338, C₁₂ = 151, C₁₃ = 160, C₃₃ = 312, C₄₄ = 58.7.", "A polycrystal, by Hill's mean: bulk modulus 214 GPa, shear modulus 74.9 GPa, Young's modulus 201 GPa, Poisson's ratio 0.34.", "A scan of these strained cells with the program dftd4 found no sharp step in D4."]}, "run_times": {"this_calculation": ["Our DFT code, r²SCAN+D4 relaxation in a fixed cell for the elastic constants, 5 runs (12 atoms, 1,764 k-points): from 17 s (3 steps) to 4.7 min (4 steps) on 16 vCPUs, summing to 8.9 min.", "dftd4, D4 dispersion coefficients under strain (12 atoms): 1 s on 4 vCPUs (AMD EPYC).", "Together these used 2.4 vCPU-hours."]}}